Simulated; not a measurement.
{"formula": "Zr5Ga3", "space_group": "P6_3/mcm", "property": "phonon-limited electrical resistivity", "method": {"name": "An attempt at harmonic phonons and their coupling to the electrons by linear response in r²SCAN, without spin–orbit coupling, and then at the Boltzmann equation, whose result our own script scales to the converged plasma energy", "program": "dft", "known_error": "In our tests it gave 0.35 to 1.6 times the measured resistivities of 37 compounds, and typically 0.85 times."}, "notes": ["Spin fluctuations are left out, and if they are strong here they would add to the resistivity."], "caution": "Some of these results are doubtful; see the notes after them.", "structure": {"cell": {"a": 8.091, "c": 5.768}, "sites": [["Zr", "4d", "1/3", "2/3", 0], ["Zr", "6g", 0.2429, 0, 0.25], ["Ga", "6g", 0.6079, 0, 0.25]], "relaxed_in": "r²SCAN", "starting_structure": "a calculated one from the Materials Project"}, "values": {"resistivity_300K_microohm_cm": null}, "ground_state": {"method": "r²SCAN", "program": "dft", "energy_above_hull_meV_per_atom": 4, "magnetic_order": "ferromagnetic"}, "notes_on_the_results": {"notes": ["No value is given. The ground state has moments, which a run in PBEsol didn't keep, and this calculation is of the crystal without them.", "The run's numbers follow all the same. They may be far off.", "The DFT code relaxed the crystal again in r²SCAN, where its volume is 0.2% smaller. Linear response gave its harmonic phonons and their coupling to the electrons, on a mesh that stands for a supercell 11 Å wide. The electrons' smearing of 0.4 eV, with which the phonons were calculated, can hide a weak charge-density wave. For the sums over the Fermi surface, the phonons and their coupling were interpolated onto a much denser mesh.", "By the Boltzmann equation, phonons give a perfect crystal 133 μΩ cm at 300 K, as the inverse of its mean conductivity. It is 195 in the plane of a and b, and 81.7 along c.", "Carriers, in r²SCAN: a plasma energy of 2.62 eV, 1.05 states per eV per atom at the Fermi level, and a root mean square speed of 0.23 × 10⁶ m/s. The plasma energy is a root mean square over directions. It is 2.15 in the plane of a and b, and 3.37 along c. The density of states is averaged over much less than 0.1 eV, and a mean over that range differs from it.", "Scattering: λ = 0.76, and λ_tr = 0.83 with each collision counted by how much it turns the current. Half of λ_tr comes from phonons under 13.7 meV. The lifetime, by Drude's formula, is 5.36 fs.", "In μΩ cm, the resistivity is 1207 λ_tr over the square of the plasma energy in eV, times 0.97 for how fully 300 K excites the phonons, and times 0.94 for the rest: the current favours the states that scatter least, and the bands change within kT of the Fermi level. With only the temperature and the phonons' excitation changed, as in Ziman's formula, it rises by 0.354% per K at 300 K, and falls to 24 μΩ cm at 77 K, where that formula errs high. Half of the resistivity at 77 K comes from phonons under 12.2 meV.", "The mean free path, weighted by the current, is 1.49 nm. That is so short that a real crystal's resistivity would begin to saturate, below this value. A square wire 8 nm wide along c, the best of three directions at right angles, would have 90.3 μΩ cm, if its walls scatter every electron diffusely. Wires in other directions may differ: in our two tests on cubic metals, they gave up to 7% more in NiAl, and about twice as much in ReO₃.", "By Drude's formula, the resistivity is scaled from the plasma energy on the Fermi surface's mesh to the converged one. The mean free path isn't scaled, and its change with the mesh isn't given. With an eighth of the points on the mesh for the Fermi surface, the resistivity comes out 2% higher, and changes by up to 5% along single directions, and the wire's differs by 1%. That is usually mostly the coarser mesh's own error, and no error bar. The density of states on the mesh for the Fermi surface is 4% above the converged one, so λ is probably about as much too high. The figure that is given for the states at the Fermi level is the converged one, and not the mesh's. The phonons' own mesh wasn't refined.", "The remaining notes are on the crystal's structure and ground state.", "Learned potentials relaxed some other structures of this formula and put them higher, and DFT didn't calculate them, so one may still be lower.", "DFT often gives a metal weak moments that the real one lacks, so this one's may not be real."]}, "run_times": {"this_property": ["r²SCAN single point, 2 runs (16 atoms): 11 s (36 k-points) and 22 s (324 k-points) on 4 vCPUs (AMD EPYC).", "r²SCAN relaxation (16 atoms, 175 k-points, 5 steps): 13 s on 16 vCPUs (AMD EPYC).", "r²SCAN DFPT electron–phonon coupling with its ground state, Boltzmann resistivity and Eliashberg equations (16 atoms, 6×6×6 k-mesh, 2×2×2 q-mesh, 14×14×14 fine k- and q-mesh): 1.9 h on 60 vCPUs (AMD EPYC).", "Together these used 113 vCPU-hours."]}}